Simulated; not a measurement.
{"material": "amorphous Si₆₄B₃₆ at 2.259 g/cm³", "family": "covalent amorphous films", "design": {"base": "Si", "second": "B", "second_percent": 36, "third": null, "third_percent": 0, "fourth": null, "fourth_percent": 0, "packing": 96}, "nominal_atomic_percent": {"B": 36.0, "Si": 64.0}, "method": "One cell of this glass, which learned potentials quenched from the melt and DFT then relaxed. One cell's values scatter about the glass's. Springs hindered gas molecules from forming while it was hot, and where there is Si they also hinder any O from bonding to C or H. The density is an input. So fast a quench leaves far more dangling bonds than a real film has, and the composition may really crystallise or unmix. VASP then calculated the cells in r²SCAN+rVV10 at one k-point, without spin. A cell counts as relaxed if no force is over 0.15 eV/Å. A learned potential proposes how the ions follow a strain or a field, and directions in which it slides are pinned. That can leave one cell's modulus a fifth too high. The moduli are Voigt's averages, an upper bound. Neighbours are counted within 0.4 Å of the sum of their covalent radii but not across four-membered rings, and their means are over the atoms other than hydrogen. The mean bond length averages each kind of bond's median, and leaves out bonds to hydrogen. The formation energy is from the elements' crystals and molecules, whose runs had their own cutoff and k-meshes, with no correction. The electrons' responses are plain r²SCAN's. The spectrum is of independent electrons on a finer mesh, with the empty bands raised by HSE06's shift. The index is at 633 nm, from ε∞ in a finite field, with that spectrum's dispersion. A defect's absorption can pull a cell's index below √ε∞.", "check_against_measurements": {"summary": "Against measurements on deposited films, at their measured densities, this method's mean error, and its root-mean-square error in a change, were: Young's modulus 15% high and 31% (9 cases, and 4 with no value); index 31% high and 76% (10 cases, and 7 with no value); dielectric constant κ 4% low and 23% (13 cases, and 1 with no value). Over amorphous materials of all sorts, they were 1% high and 2% for 50 bond lengths, and 1% high and 13% for 53 coordination numbers. The index did no better than predicting no change. No formation energy or thermal conductivity was compared.", "properties": {"Young's modulus": {"bar": "missed, with an error in a change of 31%, against a bar of 22% and 143% for predicting no change", "least_change_taken_as_resolved": "37%"}, "dielectric constant κ": {"bar": "missed, with an error in a change of 23%, against a bar of 15% and 40% for predicting no change", "least_change_taken_as_resolved": "27%"}, "mean bond length": {"bar": "missed, with an error in a change of 2.7% among films, against a bar of 2% and 22% for predicting no change", "least_change_taken_as_resolved": "4%"}, "mean coordination number": {"bar": "missed, with an error in a change of 13% (15% among films), against a bar of 10% and 69% for predicting no change", "least_change_taken_as_resolved": "17%"}}, "failed": {"refractive index": "an error in a change of 76%, against a bar of 3.5% and 18% for predicting no change"}}, "atoms_in_the_cell": {"B": 36, "Si": 64}, "density_g_per_cm3": 2.259, "youngs_modulus_gpa": 114.467, "mean_coordination": 4.44, "mean_bond_length_angstrom": 2.118, "formation_energy_ev_per_atom": 0.314, "pressure_gpa": -1.646, "bulk_modulus_gpa": 81.384, "shear_modulus_gpa": 45.223, "hse06_gap_between_levels_at_gamma_ev": 0.249, "failures": ["It gave no response to a field. Its gap in r²SCAN is under 0.25 eV, which is too narrow for a finite field."], "structure_from_the_learned_potential": {"cubic_cell_side_angstrom": 11.714, "positions_angstrom": {"B": [[5.971, 6.368, 3.973], [4.575, 9.332, 6.631], [10.091, 6.753, 0.853], [6.565, 3.251, 7.578], [3.952, 4.569, 5.149], [7.299, 8.613, 6.5], [5.739, 10.266, 1.517], [5.694, 4.91, 5.069], [4.29, 6.91, 3.386], [3.185, 5.618, 3.872], [5.744, 1.759, 7.102], [5.471, 6.755, 7.991], [1.511, 8.983, 3.538], [5.55, 6.571, 2.203], [4.98, 3.358, 4.451], [3.1, 9.329, 0.253], [10.475, 5.503, 2.001], [3.787, 5.76, 2.147], [4.039, 9.877, 1.504], [3.488, 2.872, 5.348], [5.816, 8.257, 7.29], [8.938, 7.265, 3.68], [6.881, 5.457, 2.541], [6.435, 11.449, 2.573], [11.536, 6.203, 3.183], [9.934, 5.876, 3.652], [5.251, 10.159, 5.357], [6.255, 9.94, 6.849], [8.731, 6.039, 2.387], [6.899, 9.702, 5.206], [4.468, 6.188, 4.925], [4.942, 2.997, 8.116], [4.972, 1.796, 5.362], [0.025, 6.754, 1.616], [4.009, 1.977, 6.869], [5.363, 5.041, 1.419]], "Si": [[1.025, 3.826, 7.991], [11.121, 11.396, 8.532], [0.344, 4.168, 5.796], [3.058, 7.594, 10.924], [4.197, 7.259, 6.54], [1.048, 9.761, 9.109], [6.707, 2.982, 5.571], [0.195, 5.436, 9.619], [0.792, 2.339, 2.483], [4.462, 11.239, 9.624], [7.267, 7.7, 4.683], [8.807, 5.642, 6.957], [8.987, 8.384, 9.67], [6.761, 8.295, 10.661], [2.142, 7.987, 7.168], [11.15, 3.765, 1.177], [6.417, 8.312, 1.321], [10.525, 8.972, 5.778], [11.287, 0.333, 2.578], [2.076, 6.232, 0.932], [7.697, 3.571, 2.454], [6.423, 5.258, 7.018], [0.976, 1.477, 8.694], [2.622, 0.566, 7.267], [1.375, 7.436, 9.271], [3.381, 3.986, 7.192], [1.243, 4.387, 11.442], [1.533, 2.493, 4.729], [8.993, 7.986, 7.304], [5.818, 5.001, 11.175], [5.11, 6.836, 9.931], [1.44, 10.942, 3.526], [3.032, 2.048, 1.718], [6.975, 1.821, 11.176], [9.573, 0.571, 4.335], [8.132, 4.81, 10.643], [4.906, 3.336, 2.428], [9.709, 9.185, 3.535], [3.455, 11.574, 2.511], [7.867, 10.785, 3.81], [1.274, 5.88, 4.489], [1.151, 0.339, 5.517], [9.751, 10.595, 10.336], [9.864, 4.619, 5.178], [3.021, 2.79, 11.249], [8.703, 7.995, 1.71], [9.859, 6.406, 10.609], [11.654, 8.706, 2.243], [10.766, 11.29, 6.187], [6.463, 1.546, 1.73], [8.832, 3.15, 0.435], [2.509, 0.762, 10.323], [3.311, 8.612, 2.889], [11.223, 10.576, 0.666], [8.692, 2.76, 4.417], [8.166, 3.986, 8.454], [1.608, 10.537, 11.279], [5.097, 3.041, 10.142], [3.225, 10.15, 7.969], [0.905, 8.104, 5.215], [7.64, 11.656, 10.008], [6.266, 11.648, 8.027], [5.058, 0.068, 4.206], [6.006, 10.454, 11.223]]}}, "structure_relaxed_by_dft": {"cubic_cell_side_angstrom": 11.714, "positions_angstrom": {"B": [[5.831, 6.392, 3.969], [4.52, 9.322, 6.615], [10.114, 6.772, 0.934], [6.595, 3.241, 7.531], [3.903, 4.535, 5.132], [7.29, 8.562, 6.583], [5.714, 10.522, 1.434], [5.659, 4.897, 4.967], [4.171, 6.938, 3.464], [3.128, 5.609, 3.932], [5.749, 1.726, 7.08], [5.477, 6.669, 7.918], [1.477, 8.999, 3.5], [5.357, 6.55, 2.246], [4.94, 3.311, 4.437], [3.204, 9.289, 0.154], [10.679, 5.536, 2.032], [3.597, 5.853, 2.189], [4.2, 9.65, 1.452], [3.471, 2.833, 5.367], [5.702, 8.27, 7.309], [8.891, 7.16, 3.724], [6.232, 5.113, 2.815], [6.509, 11.515, 2.608], [11.691, 6.269, 3.204], [10.087, 5.901, 3.711], [5.251, 10.077, 5.311], [6.247, 9.912, 6.821], [9.035, 5.984, 2.342], [6.887, 9.643, 5.187], [4.396, 6.175, 4.967], [4.971, 2.963, 8.113], [4.967, 1.76, 5.364], [0.103, 6.83, 1.598], [4.004, 1.972, 6.894], [5.057, 5.038, 1.478]], "Si": [[1.047, 3.816, 8.029], [11.145, 11.41, 8.501], [0.366, 4.135, 5.845], [3.062, 7.583, 10.802], [4.134, 7.233, 6.566], [1.049, 9.778, 9.118], [6.708, 2.951, 5.543], [0.143, 5.436, 9.629], [0.902, 2.328, 2.473], [4.495, 11.289, 9.573], [7.202, 7.627, 4.719], [8.837, 5.643, 7.004], [8.983, 8.391, 9.746], [6.699, 8.373, 10.674], [2.096, 8.04, 7.165], [11.218, 3.747, 1.201], [6.233, 8.197, 1.293], [10.478, 9.01, 5.791], [11.34, 0.363, 2.532], [2.037, 6.322, 0.908], [7.982, 4.177, 2.495], [6.465, 5.216, 6.882], [0.993, 1.474, 8.703], [2.613, 0.562, 7.244], [1.299, 7.44, 9.238], [3.41, 3.995, 7.202], [1.253, 4.44, 11.444], [1.533, 2.469, 4.731], [9.013, 7.995, 7.386], [5.742, 5.008, 11.234], [5.152, 6.827, 9.881], [1.496, 10.953, 3.436], [3.104, 1.933, 1.616], [6.948, 1.827, 11.147], [9.597, 0.632, 4.267], [8.058, 4.83, 10.706], [4.99, 3.226, 2.42], [9.691, 9.103, 3.526], [3.644, 11.472, 2.448], [7.95, 10.751, 3.807], [1.273, 5.904, 4.611], [1.204, 0.293, 5.464], [9.791, 10.606, 10.321], [9.916, 4.619, 5.245], [3.018, 2.827, 11.217], [8.551, 7.888, 1.803], [9.821, 6.395, 10.687], [11.615, 8.762, 2.198], [10.771, 11.34, 6.138], [6.573, 1.595, 1.715], [8.791, 3.176, 0.509], [2.555, 0.768, 10.325], [3.277, 8.602, 2.942], [11.268, 10.612, 0.638], [8.694, 2.842, 4.34], [8.138, 4.014, 8.501], [1.678, 10.558, 11.292], [5.098, 3.044, 10.13], [3.226, 10.169, 7.986], [0.876, 8.184, 5.221], [7.717, 0.009, 9.944], [6.301, 11.642, 7.985], [5.12, 0.05, 4.248], [6.028, 10.579, 11.158]]}}, "run_times": ["melt and quenches on learned NEPs in LAMMPS, and an anneal on PET-MAD-S 1.6, 6 runs (100 atoms): 4,088 to 5,105 s each on 4 vCPUs (AMD EPYC).", "r²SCAN+rVV10 relaxation in VASP, 6 runs (100 atoms): 265 to 1,264 s each on 16 vCPUs (AMD EPYC, Intel Xeon).", "r²SCAN response to a field in VASP, with no result, 3 runs: 46 to 65 s each on 16 vCPUs (AMD EPYC).", "r²SCAN+rVV10 elastic constants in VASP, 6 runs (100 atoms): 498 to 1,369 s each on 16 vCPUs (AMD EPYC, Intel Xeon).", "HSE06 levels in VASP, 4 runs (100 atoms): 48 to 76 s each on 16 vCPUs (AMD EPYC, Intel Xeon).", "r²SCAN optical spectrum in VASP, 4 runs (100 atoms): 293 to 572 s each on 16 vCPUs (AMD EPYC).", "r²SCAN response to a field in VASP (100 atoms): 941 s on 16 vCPUs (Intel Xeon).", "r²SCAN+rVV10 force constants in VASP (100 atoms): 404 s on 16 vCPUs (Intel Xeon)."]}